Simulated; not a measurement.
{"material": "amorphous Nb₂O₅", "defect": "Ge in place of Nb", "method": "These results are calculated by density functional theory, in the hybrid HSE06 unless a key names another functional. The film is modelled by 6 periodic cells, with no surface, which were chosen from 8 for a low energy and a wide gap. First the learned potential PET-MAD-S 1.6 quenched them from the melt at about 60 K/ps, with springs to keep hot anions from pairing. r²SCAN then aged each by keeping whichever of over 100 local disturbances lowered it, and r²SCAN+rVV10 relaxed it to zero stress. Plain r²SCAN then relaxed its atoms once more. Each site is a random Nb atom of a cell. The film only relaxes about the defect, and isn't melted or annealed with it, so an impurity that was there during growth may be bonded otherwise. Our plane-wave PAW DFT code relaxed each charge at fixed volume and spin, first in r²SCAN (500 eV) from distorted starts and from the neighbouring charges' structures, and then in HSE06 (450 eV) from the best of those, at Γ. Spin–orbit coupling and zero-point motion are left out. Charged cells have Kumagai and Oba's correction, and vertical levels that of Gake et al., both in our own code, with the film's dielectric constants from perturbation theory in r²SCAN, at Γ in one to three of its cells.", "known_error": "In our tests, mostly on vacancies, H and main-group guests in oxides and nitrides, a site's thermodynamic level in HSE06 moved by 0.05 eV in VASP at the same structures (root mean square), by 0.2 in a cell four times as large, and by 0.2 with 60% more starts, which moved a mean of six sites by 0.1. Most hardly moved, and a few by 1 eV or more. Those starts moved HSE06's vertical levels by 0.4 eV, and formation energies in both HSE06 and r²SCAN by 0.2, apart from two sites in Si₃N₄. Where we compared them, HSE06's gaps of such cells lay from about 1.5 eV under measured ones (SiO₂ and AlN) to about 1 over (Nb₂O₅), so whether a level near an edge is in a real film's gap isn't settled.", "check_against_measurements": "In HSE06, eleven vertical levels in amorphous oxides were 0.9 eV from measured absorption, photoemission and detrapping energies (root mean square), which misses our bar of 0.6, though an absorption also has the attraction that these leave out. The error in a change was 1.2 eV, against 2.1 for predicting none. HSE06's thermodynamic levels in two silicate glasses failed against redox potentials in melts: under 80% of pairs were in order, and changes were worse than predicting none. A melt compensates each charge and these cells don't, and the errors follow the defect's charge, by about 1 eV for each unit.", "warnings": ["Some of these results are doubtful; see the notes after them."], "definitions": "A level is the Fermi level at which two relaxed charges are equal in energy, whatever barrier lies between them. A vertical level keeps the atoms of its first charge, and has no attraction between electron and hole. Each method's edges are its own highest filled and lowest empty levels of the same cell with nothing added. They can be tail states, and they and the film's own traps can lie on the miscoordinated atoms that a fast quench leaves. U is the level at which a charge gains an electron less that at which it loses one. It is given only at sites where every carrier is on or beside the defect, and the spin on the Ge changes in both steps with no bond between anions made or broken, so its mean needn't be the difference of the mean levels. A carrier counts as spread if under about half of it lies in a sphere of 15 atoms' volume. So small a cell can't hold a shallow, hydrogen-like state. A state with no unpaired electron is spin-restricted. Each method has its own state of each charge, which is the lowest that it found, except that one with a spread carrier has to be 0.7 eV lower to count, and one with a carrier trapped elsewhere 0.5 eV. Charges that weren't tried can be lower, as the film itself can trap further carriers. A bond is any contact within 0.45 Å of the covalent radii's sum that no third atom bridges at over 80°. Formation energies have the Fermi level at the method's own valence edge, and exchange atoms with Ge and bcc Nb. They leave out what the glass itself gained, where undoing the defect shows a gain. If the Ge held all the change, its formal valence would be the charge plus 5. An atom's spin or share is that in its Voronoi cell.", "charges_tried": ["0", "−1", "−2", "−3"], "site": "3 of 6", "place_angstrom": [9.47, 6.59, 7.51], "bonds_of_the_Nb_that_was_there_in_r2scan": "O at 1.85, O at 1.88, O at 1.98, O at 1.98, O at 2.10, O at 2.21 Å", "the_host_cells_atoms_by_number_of_bonds_in_r2scan": {"Nb": {"5": 15, "6": 15}, "O": {"1": 1, "2": 58, "3": 16}}, "structure_before_relaxing_made_from_the_r2scan_host": {"lattice_angstrom": [[11.75, 0.633, -0.668], [0.645, 11.845, -0.125], [-0.666, -0.126, 11.288]], "positions_angstrom": {"Nb1": [1.03, 0.92, 2.02], "Nb2": [6.25, 6.37, 5.54], "Nb3": [0.09, 5.66, 10.86], "Nb4": [8.67, 11.7, 2.58], "Nb5": [3.38, 1.25, 7.48], "Nb6": [7.67, 9.99, 5.07], "Nb7": [6.0, 10.78, 8.37], "Nb8": [1.45, 8.86, 9.73], "Nb9": [4.15, 7.57, 7.63], "Nb10": [0.58, 3.43, 3.97], "Nb11": [4.41, 10.89, 3.3], "Nb12": [10.33, 3.9, 0.17], "Nb13": [7.87, 1.0, 9.8], "Nb14": [3.02, 8.23, 1.45], "Nb15": [5.35, 5.57, 0.38], "Nb16": [8.55, 8.78, 1.17], "Nb17": [7.04, 7.08, 9.2], "Nb18": [11.42, 10.81, 0.43], "Nb19": [7.35, 1.25, 6.17], "Nb20": [3.65, 2.7, 1.83], "Nb21": [4.13, 3.24, 5.2], "Nb22": [2.99, 4.23, 8.83], "Nb23": [11.64, 7.61, 2.38], "Nb24": [9.48, 4.25, 5.51], "Nb25": [8.15, 5.89, 2.36], "Nb26": [5.71, 0.15, 0.56], "Nb27": [2.42, 10.56, 6.39], "Nb28": [11.21, 9.23, 5.81], "Nb29": [0.96, 0.78, 9.57], "O30": [3.59, 1.39, 5.61], "O31": [8.13, 5.75, 6.13], "O32": [9.82, 11.8, 10.52], "O33": [11.18, 2.21, 0.68], "O34": [1.4, 8.02, 2.43], "O35": [2.39, 2.18, 9.06], "O36": [2.99, 0.69, 2.69], "O37": [10.12, 4.75, 7.2], "O38": [0.55, 10.19, 6.32], "O39": [8.37, 9.8, 3.23], "O40": [4.38, 6.92, 1.26], "O41": [5.96, 10.76, 4.26], "O42": [0.61, 1.54, 3.81], "O43": [8.98, 5.08, 0.81], "O44": [5.41, 10.92, 1.61], "O45": [3.13, 9.54, 0.25], "O46": [1.53, 0.48, 7.44], "O47": [7.92, 1.45, 7.94], "O48": [4.5, 1.59, 0.55], "O49": [10.93, 4.51, 10.37], "O50": [11.27, 4.06, 4.86], "O51": [7.1, 8.36, 5.47], "O52": [9.52, 9.92, 5.86], "O53": [7.16, 11.25, 6.5], "O54": [5.01, 0.95, 8.31], "O55": [6.58, 4.9, 1.52], "O56": [6.75, 6.25, 3.79], "O57": [10.7, 7.01, 9.0], "O58": [3.63, 3.28, 7.21], "O59": [3.09, 8.11, 9.21], "O60": [2.89, 8.8, 6.75], "O61": [5.62, 6.55, 10.44], "O62": [-0.64, 1.27, 9.3], "O63": [8.01, 10.63, 0.9], "O64": [1.81, 2.95, 2.11], "O65": [8.24, 7.96, 7.9], "O66": [11.47, 8.71, 4.04], "O67": [10.56, 7.38, 6.26], "O68": [1.22, 10.91, 1.94], "O69": [9.6, 7.29, 2.31], "O70": [5.97, 2.27, 5.8], "O71": [6.38, 1.14, 10.79], "O72": [8.73, 2.6, 5.62], "O73": [1.8, 1.0, 0.18], "O74": [5.57, 8.88, 8.31], "O75": [5.22, 10.97, 10.11], "O76": [4.25, 11.04, 7.22], "O77": [11.06, 4.28, 2.01], "O78": [1.36, 7.1, 11.11], "O79": [8.55, 2.7, 10.36], "O80": [10.53, 9.32, 1.21], "O81": [6.77, 1.03, 2.1], "O82": [4.68, 2.9, 3.36], "O83": [1.67, 10.66, 9.24], "O84": [4.66, 7.4, 5.75], "O85": [0.39, 8.4, 8.26], "O86": [2.94, 10.87, 4.67], "O87": [5.23, 4.76, 5.5], "O88": [3.89, 9.15, 2.89], "O89": [11.77, 6.78, 0.6], "O90": [7.25, 7.58, 1.66], "O91": [7.82, 8.21, 10.68], "O92": [10.33, 11.96, 1.94], "O93": [0.59, 5.56, 3.88], "O94": [3.26, 5.87, 7.88], "O95": [4.34, 4.32, 10.01], "O96": [5.9, 6.48, 7.7], "O97": [8.22, 5.74, 9.12], "O98": [8.58, 12.06, 4.48], "O99": [3.9, 4.32, 1.0], "O100": [2.45, 3.8, 4.68], "O101": [8.96, 4.92, 3.73], "O102": [1.45, 4.71, 9.76], "O103": [7.69, 11.03, 9.02], "O104": [-0.15, 9.23, 11.01], "Ge105": [9.47, 6.59, 7.51]}}, "gap_in_hse06_ev": 4.45, "gap_in_r2scan_ev": 3.34, "levels": [{"charges": "0/−1", "above_valence_edge_in_hse06_ev": 1.0, "below_conduction_edge_in_hse06_ev": 3.45, "above_valence_edge_in_r2scan_ev": 0.36, "notes_on_hse06": ["Here the spin changes on the atoms beside the Ge, and hardly on the Ge itself."]}, {"charges": "−1/−2", "above_valence_edge_in_hse06_ev": 4.14, "below_conduction_edge_in_hse06_ev": 0.31, "above_valence_edge_in_r2scan_ev": 3.35, "notes_on_hse06": ["Here a carrier lies mainly on the film's atoms beyond the defect's first neighbours at charge −2, in a trap that the film has anyway or that the defect made."]}, {"charges": "−2/−3", "above_valence_edge_in_hse06_ev": 4.25, "below_conduction_edge_in_hse06_ev": 0.19, "above_valence_edge_in_r2scan_ev": 3.38, "notes_on_hse06": ["Here a carrier lies mainly on the film's atoms beyond the defect's first neighbours at charge −2, in a trap that the film has anyway or that the defect made."]}], "vertical_levels": [{"from_charge": "0", "to_charge": "−1", "above_valence_edge_in_hse06_ev": 2.83, "below_conduction_edge_in_hse06_ev": 1.61}, {"from_charge": "−3", "to_charge": "−2", "above_valence_edge_in_hse06_ev": 1.56, "below_conduction_edge_in_hse06_ev": 2.89}], "states_in_hse06": [{"charge": "0", "unpaired_electrons": 1, "carriers": "on or beside the defect", "lowest_of_the_charges_tried_at_fermi_levels": "below 1.00 eV", "formation_energy_in_r2scan_ev": 6.12, "bonds_of_the_added_Ge": "O at 1.72, O at 1.72, O at 1.76, O at 1.76 Å", "atoms_with_most_spin": [{"atom": "O31", "spin": 0.77, "from_the_added_atom_angstrom": 2.8, "bonds": "Nb at 2.05, Nb at 2.09 Å"}, {"atom": "O56", "spin": 0.16, "from_the_added_atom_angstrom": 4.7, "bonds": "Nb at 1.87, Nb at 2.02 Å"}], "other_minima": [{"uncorrected_energy_over_this_in_hse06_ev": 0.06, "unpaired_electrons": 1, "carriers": "some trapped elsewhere in the film"}, {"uncorrected_energy_over_this_in_hse06_ev": 0.07, "unpaired_electrons": 1}, {"uncorrected_energy_over_this_in_hse06_ev": 0.22, "unpaired_electrons": 1}], "unpaired_electrons_tried_in_either_method": [1], "starts": {"HSE06": 4, "r²SCAN": 11}, "largest_force_ev_per_angstrom": 0.027, "relaxed_positions_of_atoms_that_moved_over_0.15_angstrom": {"Nb2": [6.08, 6.43, 5.6], "Nb17": [7.17, 6.82, 9.22], "O31": [7.98, 5.57, 5.84], "O37": [9.88, 5.0, 7.17], "O43": [8.98, 4.99, 0.93], "O56": [6.86, 6.3, 3.91], "O65": [8.42, 7.55, 7.91], "O67": [10.72, 7.4, 6.15], "O91": [7.88, 8.05, 10.68], "O97": [7.98, 5.35, 9.49], "Ge105": [9.87, 6.73, 7.49]}}, {"charge": "−1", "unpaired_electrons": 0, "lowest_of_the_charges_tried_at_fermi_levels": "above 1.00 eV and below 4.14 eV", "formation_energy_in_r2scan_ev": 6.47, "correction_included_in_hse06_ev": 0.11, "bonds_of_the_added_Ge": "O at 1.72, O at 1.72, O at 1.75, O at 1.76 Å", "unpaired_electrons_tried_in_either_method": [0], "starts": {"HSE06": 2, "r²SCAN": 8}, "largest_force_ev_per_angstrom": 0.018, "relaxed_positions_of_atoms_that_moved_over_0.15_angstrom": {"Nb17": [7.19, 6.76, 9.19], "Nb24": [9.31, 4.32, 5.56], "O31": [7.78, 5.34, 6.02], "O37": [10.06, 5.02, 7.16], "O57": [10.85, 7.01, 8.99], "O65": [8.45, 7.51, 7.9], "O67": [10.73, 7.44, 6.16], "O87": [5.06, 4.83, 5.39], "O91": [7.92, 8.03, 10.63], "O97": [8.0, 5.3, 9.46], "Ge105": [9.94, 6.73, 7.51]}}, {"charge": "−2", "unpaired_electrons": 1, "carriers": "some trapped elsewhere in the film", "lowest_of_the_charges_tried_at_fermi_levels": "above 4.14 eV and below 4.25 eV", "formation_energy_in_r2scan_ev": 9.82, "correction_included_in_hse06_ev": 0.26, "bonds_of_the_added_Ge": "O at 1.72, O at 1.72, O at 1.75, O at 1.76 Å", "atoms_with_most_spin": [{"atom": "Nb6", "spin": 0.69, "from_the_added_atom_angstrom": 4.6, "bonds": "O at 1.79, O at 2.05, O at 2.06, O at 2.09, O at 2.09, O at 2.41 Å"}], "other_minima": [{"uncorrected_energy_over_this_in_hse06_ev": 0.09, "unpaired_electrons": 1}, {"uncorrected_energy_over_this_in_hse06_ev": 0.22, "unpaired_electrons": 1}], "unpaired_electrons_tried_in_either_method": [1], "starts": {"HSE06": 3, "r²SCAN": 12}, "largest_force_ev_per_angstrom": 0.03, "relaxed_positions_of_atoms_that_moved_over_0.15_angstrom": {"Nb17": [7.2, 6.8, 9.22], "Nb24": [9.31, 4.29, 5.55], "O31": [7.76, 5.31, 6.02], "O37": [10.04, 5.02, 7.17], "O65": [8.45, 7.52, 7.91], "O67": [10.76, 7.43, 6.17], "O74": [5.56, 8.99, 8.17], "O87": [5.03, 4.84, 5.41], "O91": [7.89, 8.05, 10.68], "O97": [8.01, 5.34, 9.5], "Ge105": [9.93, 6.73, 7.51]}}, {"charge": "−3", "unpaired_electrons": 0, "carriers": "on or beside the defect", "lowest_of_the_charges_tried_at_fermi_levels": "above 4.25 eV", "formation_energy_in_r2scan_ev": 13.2, "correction_included_in_hse06_ev": 0.5, "bonds_of_the_added_Ge": "O at 1.91, O at 1.94, O at 1.95 Å", "other_minima": [{"uncorrected_energy_over_this_in_hse06_ev": 0.14, "unpaired_electrons": 2, "carriers": "some trapped elsewhere in the film"}, {"uncorrected_energy_over_this_in_hse06_ev": 0.22, "unpaired_electrons": 0}], "unpaired_electrons_tried_in_either_method": [0, 2], "starts": {"HSE06": 3, "r²SCAN": 19}, "largest_force_ev_per_angstrom": 0.033, "relaxed_positions_of_atoms_that_moved_over_0.15_angstrom": {"Nb1": [0.98, 0.99, 2.15], "Nb2": [6.01, 6.33, 5.52], "Nb3": [0.17, 5.51, 10.85], "Nb5": [3.57, 1.14, 7.53], "Nb7": [6.06, 10.5, 8.3], "Nb8": [1.15, 9.1, 9.64], "Nb9": [3.83, 7.57, 7.58], "Nb10": [0.41, 3.49, 4.08], "Nb11": [4.48, 10.79, 3.16], "Nb14": [3.05, 7.97, 1.46], "Nb17": [6.79, 7.26, 9.16], "Nb20": [3.52, 2.56, 1.71], "Nb21": [4.01, 3.15, 5.16], "Nb24": [9.24, 4.5, 5.64], "Nb27": [2.41, 10.64, 6.26], "Nb28": [11.29, 9.39, 5.56], "Nb29": [1.15, 0.9, 9.75], "O31": [7.64, 5.39, 6.08], "O32": [9.97, 11.84, 10.49], "O35": [2.62, 2.07, 9.11], "O37": [10.17, 5.35, 6.96], "O38": [0.61, 10.43, 5.91], "O40": [4.56, 6.77, 1.47], "O45": [3.1, 9.13, 0.15], "O46": [1.71, 0.35, 7.57], "O48": [4.61, 1.47, 0.52], "O52": [9.5, 9.73, 5.71], "O54": [5.15, 0.85, 8.32], "O57": [11.21, 7.19, 8.92], "O59": [2.31, 7.85, 9.01], "O60": [2.62, 8.87, 6.7], "O62": [-0.43, 1.38, 9.35], "O64": [1.78, 2.97, 2.29], "O65": [7.15, 8.95, 8.22], "O66": [11.44, 8.86, 3.79], "O67": [11.4, 7.7, 6.25], "O72": [8.75, 2.7, 5.76], "O73": [2.0, 1.41, 0.34], "O74": [4.76, 8.82, 8.54], "O75": [5.48, 10.85, 10.08], "O76": [4.47, 10.94, 7.16], "O77": [10.91, 4.16, 2.09], "O78": [1.6, 6.42, 11.59], "O82": [4.44, 2.79, 3.32], "O83": [1.86, 10.84, 9.65], "O84": [4.39, 7.39, 5.75], "O85": [0.05, 9.31, 8.22], "O86": [3.09, 10.87, 4.6], "O87": [4.95, 4.78, 5.38], "O94": [3.16, 5.74, 7.88], "O96": [5.71, 6.61, 7.65], "O97": [8.1, 6.17, 9.04], "O99": [3.94, 4.16, 0.96], "O100": [2.3, 3.66, 4.86], "O101": [8.95, 5.15, 3.83], "O102": [1.41, 4.43, 9.72], "O103": [7.79, 11.21, 9.02], "O104": [-0.18, 9.05, 11.08], "Ge105": [9.96, 7.18, 7.44]}}], "notes_on_the_results": {"warnings": ["A later check found that this learned potential's quench tends to leave Nb₂O₅ too open. We haven't tested how that affects the defects."]}}